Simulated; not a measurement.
{"formula": "Sc5MoN6", "space_group": "C2/m", "property": "orbital make-up of the electronic states", "method": {"name": "r²SCAN, with Löwdin's projections of the states", "program": "our DFT code", "known_error": "In our tests on 61 crystals, our DFT code and VASP agreed within 0.05 eV on a centre and 1 point on a share nine times in ten, but another choice of orbitals often changes a share by 10 to 60% of itself, and typically moves a centre by 0.1 eV, or by 0.3 for an early metal's d and 0.7 for a metal's p."}, "notes": ["Our DFT code projects the states on free atoms' orbitals, made orthogonal by Löwdin's method, and our own script averages over energy, so counts and shares are approximate.", "A shell's centre is the mean energy of the middle 80% of its filled states, over all its element's atoms, and its marks are the means around their 10% and 90% points. Its count includes its share of the bonds, so a formally empty shell has one too.", "What a shell has below the lowest energy that is counted, as in the 2s bands of N, O and F, is left out, so its count can be short.", "Energies are from the Fermi level, and states are counted down to −12 eV. A shell may have gaps between its marks, so its centre is a mean and needn't be a level. Weight in a distant band can pull a mark far out, and the centre too.", "Densities of states are of both spins, and are converged to about 5%, except beside narrow peaks and in dips. Those at the Fermi level are averaged over about 0.1 eV, so beside a steep edge they take in its tail.", "The rest of the states lies in shells that aren't named, such as most elements' outer s, or in no orbital, as between the atoms. Most metals' empty p shells aren't projected on, so their neighbours' counts and shares take in part of that weight.", "The d shell of Sc is wide enough to take in part of the neighbours' states, so its weight in the filled states and at the Fermi level can be too high.", "The remaining notes are on the crystal's structure and ground state.", "r²SCAN can give a metal moments that are too large, or that the real one lacks, and can choose the wrong order."], "values": {"filled_shells": {"Sc 3d": {"electrons_per_atom": 1.4, "centre_eV": -3.68, "lower_mark_eV": -5.4, "upper_mark_eV": -1.6}, "Mo 4d": {"electrons_per_atom": 4.3, "centre_eV": -3.29, "lower_mark_eV": -5.5, "upper_mark_eV": -0.2}, "N 2p": {"electrons_per_atom": 4.2, "centre_eV": -3.81, "lower_mark_eV": -5.4, "upper_mark_eV": -2.3}}, "states_at_the_fermi_level_per_eV_per_atom": 0.12, "mean_states_per_eV_per_atom_in_ranges_from_the_fermi_level": {"−1.5 to 0 eV": 0.17, "−0.3 to 0 eV": 0.29, "0 to 0.3 eV": 0.048, "0 to 1.5 eV": 0.17}, "shares_at_the_fermi_level_percent": {"Mo 4d": 50, "N 2p": 32, "Sc 3d": 15, "the rest": 3}, "states_at_the_fermi_level_per_eV_per_atom_of_its_element": {"Sc 3d": 0.045, "Mo 4d": 0.73, "N 2p": 0.08}}, "structure": {"cell": {"a": 5.456, "b": 9.459, "c": 5.466, "beta": 109.53}, "sites": [["Sc", "2a", 0, 0, 0], ["Sc", "4g", 0, 0.3332, 0], ["Sc", "4h", 0, 0.1668, 0.5], ["Mo", "2d", 0, 0.5, 0.5], ["N", "4i", 0.2523, 0, 0.7502], ["N", "8j", 0.2478, 0.3344, 0.7474]], "relaxed_in": "r²SCAN", "starting_structure": "a calculated one from the Alexandria database"}, "ground_state": {"method": "r²SCAN", "program": "our DFT code", "energy_above_hull_meV_per_atom": 9, "magnetic_order": "antiferromagnetic"}, "notes_on_the_results": {"notes": ["Within 1.5 eV of the Fermi level the density of states, per eV and atom and averaged over about 0.1 eV, is highest (0.34) at −0.40 eV. It stays above half of that from −0.68 to −0.03 eV. Within 1.5 eV of the Fermi level it is lowest (0.041) at −1.45 eV."]}, "run_times": {"this_property": ["Our DFT code, r²SCAN single point with density of states (24 atoms, 196 k-points, 1,248-point k-mesh for the density of states, spin-polarised): 5.3 min on 16 vCPUs (AMD EPYC)."]}}